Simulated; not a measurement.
{"formula": "Au7Zn2", "space_group": "P-3m1", "property": "relaxed structure and formation energy", "method": {"name": "r²SCAN", "program": "dft", "known_error": "On alloys and other crystals with few anions or none in our tests, it missed measured formation enthalpies by 0.05 eV per atom and volumes by 1.5% on average. Its competing phases and elements may have used any of our builds. Put on one zero, their energies agreed within 0.13 meV per atom in nine of ten, but about one magnetic run in fifty ended in another state."}, "notes": ["A learned potential took the relaxation's first steps, and DFT finished it. No distortion of lower symmetry was looked for, except any that an order of spins or orbitals brings, so the crystal may be unstable against one.", "The values with spin–orbit coupling rest on a further run, with no atom moved. All the others leave it out.", "The hull is built from a list of measured and predicted phases of these elements, in the same method. Most of those were relaxed by a learned potential and then loosely by DFT, which in a few left the potential's cell as it was.", "In our tests the cohesive energies of 22 transition metals missed by 0.4 eV per atom on average, and a compound carries its elements' errors in proportion.", "The states at the Fermi level are averaged over about 0.1 eV.", "A label such as Au1 counts that element's sites, in the structure's order.", "The formation energy is relative to fcc Au and hcp Zn.", "Our list of phases has no other structure of this formula, so none was compared."], "structure": {"cell": {"a": 4.558, "c": 8.42}, "sites": [["Au", "1a", 0, 0, 0], ["Au", "2c", 0, 0, 0.3309], ["Au", "2d", "1/3", "2/3", 0.1868], ["Au", "2d", "1/3", "2/3", 0.5514], ["Zn", "2d", "1/3", "2/3", 0.8705]], "relaxed_in": "r²SCAN", "before_relaxation": {"source": "a calculated one from the Alexandria database", "space_group": "P-3m1", "cell": {"a": 4.639, "c": 8.409}, "sites": [["Au", "1a", 0, 0, 0], ["Au", "2c", 0, 0, 0.332], ["Au", "2d", "1/3", "2/3", 0.1898], ["Au", "2d", "1/3", "2/3", 0.5492], ["Zn", "2d", "1/3", "2/3", 0.8709]]}}, "values": {"formation_energy_eV_per_atom": -0.094, "energy_above_hull_meV_per_atom": 39, "cohesive_energy_eV_per_atom": 3.08, "band_gap_eV": 0.0, "states_at_fermi_level_per_eV_per_atom": 0.28, "unenhanced_sommerfeld_coefficient_mJ_per_K2_per_mol_of_atoms": 0.67, "density_g_per_cm3": 16.55, "volume_Å3_per_atom": 16.83, "magnetic_order": "none", "formation_energy_with_spin_orbit_eV_per_atom": -0.096, "band_gap_with_spin_orbit_eV": 0.0, "states_at_fermi_level_with_spin_orbit_per_eV_per_atom": 0.29, "dimensions_of_bonding": 3, "is_polar": false, "nearest_neighbours_Å": {"Au–Zn": 2.66, "Au–Au": 2.77}, "neighbours": {"Au1": "8 Au (2 at 2.79 and 6 at 3.07 Å) and 6 Zn at 2.85 Å", "Au2": "11 Au at 2.79 to 3.22 Å and 3 Zn at 3.13 Å", "Au3": "4 Zn (1 at 2.66 and 3 at 2.68 Å) and 7 Au (3 at 2.90 and 4 at 3.07 Å)", "Au4": "1 Zn at 2.69 Å and 10 Au at 2.77 to 3.22 Å", "Zn": "11 Au at 2.66 to 3.13 Å"}, "shortest_distances_of_other_pairs_Å": {"Zn–Zn": 3.42}, "lowest_mixture_of_other_formulas": [{"formula": "Au3Zn", "space_group": "Cmce", "share_of_atoms": 0.889, "formation_energy_eV_per_atom": -0.149, "structure_is_from": "the Materials Project"}, {"formula": "Au", "share_of_atoms": 0.111}], "energy_above_that_mixture_meV_per_atom": 39}, "notes_on_the_results": {"notes": ["No lower state came from starting with parallel spins."]}, "run_times": {"relaxation_and_ground_state": ["The learned potential PET-MAD, first guess at the structure, which DFT may not use (9 atoms): 14 s on 4 vCPUs (Intel Xeon).", "r²SCAN single point, 5 runs (9 atoms): from 7 s (243 k-points, light settings) to 20 s (726 k-points) on 4 vCPUs (AMD EPYC), summing to 56 s.", "r²SCAN relaxation, 2 runs (9 atoms, 6 steps): 7 s (320 k-points) and 15 s (726 k-points) on 16 vCPUs (AMD EPYC).", "r²SCAN single point with band energies (9 atoms, 375 k-points, bands at 208 k-points): 10 s on 16 vCPUs (AMD EPYC).", "r²SCAN single point with density of states (9 atoms, 196 k-points, 1,568-point k-mesh for the density of states): 10 s on 16 vCPUs (AMD EPYC).", "r²SCAN+SOC single point with density of states (9 atoms, 196 k-points, 1,568-point k-mesh for the density of states): 17 s on 16 vCPUs (AMD EPYC).", "Together these used 20 vCPU-minutes."]}}